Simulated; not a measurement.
{"formula": "Sc3Ir", "space_group": "Immm", "property": "orbital make-up of the electronic states", "method": {"name": "r²SCAN, with Löwdin's projections of the states", "program": "our DFT code", "known_error": "In our tests on 61 crystals, our DFT code and VASP agreed within 0.05 eV on a centre and 1 point on a share nine times in ten, but another choice of orbitals often changes a share by 10 to 60% of itself, and typically moves a centre by 0.1 eV, or by 0.3 for an early metal's d and 0.7 for a metal's p."}, "notes": ["Our DFT code projects the states on free atoms' orbitals, made orthogonal by Löwdin's method, and our own script averages over energy, so counts and shares are approximate.", "A shell's centre is the mean energy of the middle 80% of its filled states, over all its element's atoms, and its marks are the means around their 10% and 90% points. Its count includes its share of the bonds, so a formally empty shell has one too.", "Energies are from the Fermi level, and states are counted down to −12 eV, or −17 for Sc 3d. A shell may have gaps between its marks, so its centre is a mean and needn't be a level. Weight in a distant band can pull a mark far out, and the centre too.", "Densities of states are of both spins, and are converged to about 5%, except beside narrow peaks and in dips. Those at the Fermi level are averaged over about 0.1 eV, so beside a steep edge they take in its tail.", "The rest of the states lies in shells that aren't named, such as most elements' outer s, or in no orbital, as between the atoms. Most metals' empty p shells aren't projected on, so their neighbours' counts and shares take in part of that weight.", "The d shell of Sc is wide enough to take in part of the neighbours' states, so its weight in the filled states and at the Fermi level can be too high.", "These states are calculated without spin–orbit coupling, which would split Ir 5d."], "caution": "The crystal's structure or ground state is in some doubt; see the notes after the results.", "values": {"filled_shells": {"Sc 3d": {"electrons_per_atom": 1.9, "centre_eV": -1.58, "lower_mark_eV": -3.6, "upper_mark_eV": -0.2}, "Ir 5d": {"electrons_per_atom": 8.1, "centre_eV": -2.98, "lower_mark_eV": -3.7, "upper_mark_eV": -2.0}}, "states_at_the_fermi_level_per_eV_per_atom": 0.84, "mean_states_per_eV_per_atom_in_ranges_from_the_fermi_level": {"−1.5 to 0 eV": 0.74, "−0.3 to 0 eV": 0.85, "0 to 0.3 eV": 0.87, "0 to 1.5 eV": 0.93}, "shares_at_the_fermi_level_percent": {"Sc 3d": 73, "Ir 5d": 8, "the rest": 19}, "states_at_the_fermi_level_per_eV_per_atom_of_its_element": {"Sc 3d": 0.82, "Ir 5d": 0.28}}, "structure": {"cell": {"a": 3.391, "b": 4.816, "c": 9.954}, "sites": [["Sc", "2a", 0, 0, 0], ["Sc", "4j", 0.5, 0, 0.2942], ["Ir", "2c", 0.5, 0.5, 0]], "relaxed_in": "r²SCAN", "starting_structure": "a calculated one from the Alexandria database"}, "ground_state": {"method": "r²SCAN", "program": "our DFT code", "energy_above_hull_meV_per_atom": 94, "magnetic_order": "none"}, "notes_on_the_results": {"notes": ["Within 1.5 eV of the Fermi level the density of states, per eV and atom and averaged over about 0.1 eV, is highest (1.89) at the upper end of that range. Within 1.5 eV of the Fermi level it is lowest (0.44) at +0.60 eV.", "The remaining notes are on the crystal's structure and ground state.", "Another structure of this formula, one built by analogy with a form of Lu₃Ir, in space group Pnma, lies 58 meV per atom below the crystal."]}, "run_times": {"this_property": ["Our DFT code, r²SCAN single point with density of states (4 atoms, 11×11×11 k-mesh, 20×20×20 k-mesh for the density of states): 21 s on 16 vCPUs (Intel Xeon)."]}}